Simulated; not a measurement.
{"formula": "Na2SO3", "space_group": "P-3", "property": "spin–orbit splittings at the band edges", "method": {"name": "r²SCAN with spin–orbit coupling", "program": "dft", "known_error": "In our tests on 11 semiconductors with no atom heavier than tellurium, r²SCAN's split-off energies were typically 5% under the measured ones (in Carrier and Wei, arXiv:cond-mat/0403409), while its gaps are usually too narrow, and its spin splittings have had only one test against measurement (Sakano et al., arXiv:1205.3005)."}, "notes": ["The bands, and so the gap, were made self-consistent with spin–orbit coupling, with no atom moved.", "The crystal has an inversion, which with time reversal keeps every level twofold, so no band's spins are split.", "Coordinates of k are in the reciprocal axes of the conventional cell.", "The remaining notes are on the crystal's structure and ground state.", "The gap in r²SCAN is typically 20 to 30% too narrow, by our tests."], "caution": "The crystal's structure or ground state is in some doubt; see the notes after the results.", "values": {"r²SCAN_gap_without_the_coupling_eV": 5.4, "r²SCAN_gap_with_the_coupling_eV": 5.4, "valence_top_at": "A", "conduction_bottom_at": "near k = (0.33, 0.33, 0.12)", "valence_spin_splitting_meV": 0, "valence_spin_splitting_coefficient_α_eV_Å": 0, "conduction_spin_splitting_meV": 0, "conduction_spin_splitting_coefficient_α_eV_Å": 0}, "structure": {"cell": {"a": 5.45, "c": 6.051}, "sites": [["Na", "1a", 0, 0, 0], ["Na", "1b", 0, 0, 0.5], ["Na", "2d", "1/3", "2/3", 0.1598], ["S", "2d", "1/3", "2/3", 0.664], ["O", "6g", 0.1213, 0.3809, 0.7669]], "relaxed_in": "r²SCAN", "starting_structure": "a calculated one from the Materials Project"}, "ground_state": {"method": "r²SCAN", "program": "dft", "energy_above_hull_meV_per_atom": 69, "magnetic_order": "none"}, "notes_on_the_results": {"notes": ["Without the coupling, neither edge is a threefold level that lies clear of the other bands, so no split-off energy is given.", "The remaining notes are on the crystal's structure and ground state.", "Learned potentials relaxed some other structures of this formula and put them higher, and DFT didn't calculate them, so one may still be lower."]}, "run_times": {"this_property": ["r²SCAN+SOC single point with band energies (12 atoms, 72 k-points, with a search for the band edges over many further k-points): 8 s on 16 vCPUs (AMD EPYC)."]}}